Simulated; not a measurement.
{"formula": "C8H16Au2N8Ni", "space_group": "C2/m", "property": "effective masses", "method": {"name": "r²SCAN+rVV10 without spin–orbit coupling or phonons, as the bare bands' conductivity masses, averaged over each edge's carriers at 300 K", "program": "The DFT code and BoltzTraP2 26.3.1", "known_error": "We have no test on magnets or on bands as narrow as its holes', whose masses depend strongly on the functional, and whose real carriers often hop as small polarons."}, "notes": ["A carrier's mass is the harmonic mean over directions.", "The distance to the next band is the least at one k-point, among the states within 0.1 eV of the edge.", "A density-of-states mass is that of one band with both spins which would hold as many carriers.", "Spin–orbit coupling on its heavy atoms can change the masses markedly.", "The moments are held in their order, which a real crystal may have lost at 300 K. Another order, even of nearly the same energy, can halve or double a heavy mass.", "Values are capped at 50 mₑ. A heavier mass is only rough, and the interpolation's noise can make it far too light.", "The remaining notes are on the crystal's structure and ground state.", "Without a U, the gap in r²SCAN+rVV10 of a compound with moments on an open d shell can be several times too narrow.", "r²SCAN+rVV10 can choose the wrong magnetic order, or give one to a crystal that really has none."], "caution": "Some of these results are doubtful; see the notes after them.", "structure": {"cell": {"a": 10.17, "b": 12.93, "c": 6.276, "beta": 120.55}, "sites": [["Ni", "2a", 0, 0, 0], ["Au", "2b", 0, 0.5, 0], ["Au", "2d", 0, 0.5, 0.5], ["C", "4h", 0, 0.3468, 0.5], ["C", "4i", 0.2837, 0, 0.9146], ["C", "8j", 0.085, 0.2152, 0.0926], ["N", "4h", 0, 0.2569, 0.5], ["N", "4i", 0.1627, 0, 0.8912], ["N", "8j", 0.1197, 0.121, 0.2443], ["H", "8j", 0.0842, 0.1322, 0.3681], ["H", "8j", 0.1188, 0.2856, 0.2045], ["H", "8j", 0.1479, 0.2115, -0.0056], ["H", "8j", 0.2344, 0.1093, 0.3431]], "relaxed_in": "r²SCAN+rVV10", "starting_structure": "a measured one from the Crystallography Open Database"}, "values": {"electron_mass_mₑ": 0.47, "electron_masses_by_direction_mₑ": {"at 2° from c": 0.18, "along b": 1.9, "at 2° from the normal to the bc plane": 3.0}, "electron_density_of_states_mass_mₑ": 0.75, "effective_density_of_conduction_states_at_300_K_per_cm3": 1.6e+19, "conduction_bottom_at": "Γ", "distance_to_the_next_conduction_band_of_its_spin_eV": 0.98, "distance_to_the_conduction_bottom_of_the_other_spin_eV": 0.02, "hole_mass_mₑ": 15, "hole_masses_by_direction_mₑ": {"along b": 8.6, "at 16° from the normal to the ab plane": 14, "at 16° from a": "over 50"}, "hole_density_of_states_mass_mₑ": 8.2, "effective_density_of_valence_states_at_300_K_per_cm3": 5.9e+20, "valence_top_at": "Γ", "distance_to_the_next_valence_band_of_its_spin_eV": 0.42, "distance_to_the_valence_top_of_the_other_spin_eV": 0.72}, "ground_state": {"method": "r²SCAN+rVV10", "program": "dft", "energy_above_hull_meV_per_atom": 154, "magnetic_order": "ferromagnetic", "kind_of_order_is_decided_in_this_method": false}, "notes_on_the_results": {"notes": ["Holes, whose edge lies at Γ: 8.59 mₑ along b, 14.1 at 16° from the normal to the ab plane and 78 at 16° from a, with a harmonic mean of 15.0. Their density-of-states mass, that of one band with both spins which would hold as many carriers as all their valleys do, is 8.22 mₑ. At the edge's own wavevector, the next band of its spin lies 0.42 eV lower. Among the states within 0.1 eV of the edge, that vertical distance is no smaller. The other spin's edge lies about 0.72 eV lower.", "The gap of these bands, 1.50 eV, is well under HSE06's, 2.74, but HSE06 can overstate the gaps of such compounds, so either may be the nearer.", "The remaining notes are on the crystal's structure and ground state.", "Its volume ends 7% smaller than in the measured structure from which it began. The calculation leaves out thermal and zero-point expansion.", "The magnetic order is undecided, since the lowest states are too close to rank with confidence."]}, "run_times": {"this_property": ["r²SCAN+rVV10 single point with band energies, 7 runs (35 atoms, 128 k-points, spin-polarised): from 19 s (bands at 1 k-point) to 84 s (bands at 320 k-points) on 16 vCPUs (AMD EPYC), summing to 5.7 min.", "BoltzTraP2, band interpolation and Boltzmann transport (35 atoms, 4 bands, 687 irreducible k-points): 35 s on 4 vCPUs (AMD EPYC).", "Together these used 94 vCPU-minutes."]}}